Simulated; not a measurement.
{"formula": "Ag14ZnSb", "space_group": "Amm2", "property": "relaxed structure and formation energy", "method": {"name": "r²SCAN", "program": "dft", "known_error": "On alloys and other crystals with few anions or none in our tests, it missed measured formation enthalpies by 0.05 eV per atom and volumes by 1.5% on average. Its competing phases and elements may have used any of our builds. Put on one zero, their energies agreed within 0.13 meV per atom in nine of ten, but about one magnetic run in fifty ended in another state."}, "notes": ["A learned potential took the relaxation's first steps, and DFT finished it. No distortion of lower symmetry was looked for, except any that an order of spins or orbitals brings, so the crystal may be unstable against one.", "The values with spin–orbit coupling rest on a further run, with no atom moved. All the others leave it out.", "The hull is built from a list of measured and predicted phases of these elements, in the same method. Most of those were relaxed by a learned potential and then loosely by DFT, which in a few left the potential's cell as it was.", "In our tests the cohesive energies of 22 transition metals missed by 0.4 eV per atom on average, and a compound carries its elements' errors in proportion.", "The states at the Fermi level are averaged over about 0.1 eV.", "A label such as Ag1 counts that element's sites, in the structure's order.", "The formation energy is relative to fcc Ag, hcp Zn and rhombohedral Sb.", "Our list of phases has no other structure of this formula, so none was compared."], "structure": {"cell": {"a": 9.521, "b": 5.861, "c": 10.108}, "sites": [["Ag", "2a", 0, 0, 0], ["Ag", "2a", 0, 0, 0.4998], ["Ag", "4c", 0.2435, 0, 0.6663], ["Ag", "4c", 0.2512, 0, 0.1691], ["Ag", "4d", 0, 0.2482, 0.2497], ["Ag", "4e", 0.5, 0.2481, 0.5835], ["Ag", "8f", 0.247, 0.2448, 0.4185], ["Zn", "2b", 0.5, 0, 0.3306], ["Sb", "2b", 0.5, 0, 0.8344]], "relaxed_in": "r²SCAN", "before_relaxation": {"source": "a calculated one from the Alexandria database", "space_group": "Amm2", "cell": {"a": 9.519, "b": 5.933, "c": 10.323}, "sites": [["Ag", "2a", 0, 0, 0], ["Ag", "2a", 0, 0, 0.4995], ["Ag", "4c", 0.2446, 0, 0.6641], ["Ag", "4c", 0.2521, 0, 0.1679], ["Ag", "4d", 0, 0.2489, 0.2503], ["Ag", "4e", 0.5, 0.2487, 0.5804], ["Ag", "8f", 0.2483, 0.2451, 0.417], ["Zn", "2b", 0.5, 0, 0.3291], ["Sb", "2b", 0.5, 0, 0.8299]]}}, "values": {"formation_energy_eV_per_atom": 0.026, "energy_above_hull_meV_per_atom": 39, "cohesive_energy_eV_per_atom": 2.74, "band_gap_eV": 0.0, "states_at_fermi_level_per_eV_per_atom": 0.24, "unenhanced_sommerfeld_coefficient_mJ_per_K2_per_mol_of_atoms": 0.57, "density_g_per_cm3": 9.99, "volume_Å3_per_atom": 17.63, "magnetic_order": "none", "formation_energy_with_spin_orbit_eV_per_atom": 0.027, "band_gap_with_spin_orbit_eV": 0.0, "states_at_fermi_level_with_spin_orbit_per_eV_per_atom": 0.24, "dimensions_of_bonding": 3, "is_polar": true, "nearest_neighbours_Å": {"Ag–Ag": 2.87, "Ag–Zn": 2.88, "Ag–Sb": 2.92}, "neighbours": {"Ag1, Ag2 and Ag5": "12 Ag at 2.87 to 2.95 Å [anticuboctahedron]", "Ag3": "11 Ag at 2.87 to 2.96 Å and 1 Sb at 2.97 Å [cuboctahedron]", "Ag4": "1 Zn at 2.88 Å and 11 Ag at 2.90 to 2.94 Å [cuboctahedron]", "Ag6": "2 Zn at 2.90 and 2.94 Å, 8 Ag at 2.91 to 2.96 Å and 2 Sb at 2.92 Å [anticuboctahedron]", "Ag7": "10 Ag at 2.87 to 2.99 Å, 1 Zn at 2.94 Å and 1 Sb at 2.96 Å [cuboctahedron]", "Zn": "10 Ag (2 at 2.88, 2 at 2.90 and 6 at 2.94 Å) and 2 Sb at 2.93 Å [anticuboctahedron]", "Sb": "10 Ag (4 at 2.92, 4 at 2.96 and 2 at 2.97 Å) and 2 Zn at 2.93 Å [anticuboctahedron]"}, "lowest_mixture_of_other_formulas": [{"formula": "Ag", "share_of_atoms": 0.812}, {"formula": "Ag2Zn", "space_group": "P-62m", "share_of_atoms": 0.094, "formation_energy_eV_per_atom": -0.038, "structure_is_from": "Alexandria"}, {"formula": "ZnSb2", "space_group": "P2_1/c", "share_of_atoms": 0.094, "formation_energy_eV_per_atom": -0.097, "structure_is_by_analogy": true}], "energy_above_that_mixture_meV_per_atom": 39}, "notes_on_the_results": {"notes": ["The relaxed crystal is itself among the listed phases, one from Alexandria.", "No lower state came from starting with parallel spins."]}, "run_times": {"relaxation_and_ground_state": ["The learned potential PET-MAD, first guess at the structure, which DFT may not use (16 atoms): 13 s on 4 vCPUs (AMD EPYC).", "r²SCAN single point, 2 runs (16 atoms): 21 s (32 k-points, spin-polarised) and 32 s (120 k-points, light settings) on 4 vCPUs.", "r²SCAN single point, 3 runs (16 atoms): from 12 s (120 k-points, spin-polarised, light settings) to 48 s (864 k-points) on 16 vCPUs, summing to 76 s.", "r²SCAN relaxation, 2 runs (16 atoms, 5 steps): 24 s (128 k-points) and 58 s (864 k-points) on 16 vCPUs.", "r²SCAN single point with band energies (16 atoms, 180 k-points, bands at 178 k-points): 44 s on 16 vCPUs (Intel Xeon).", "r²SCAN single point with density of states (16 atoms, 75 k-points, 600-point k-mesh for the density of states): 33 s on 16 vCPUs (Intel Xeon).", "r²SCAN+SOC single point with density of states (16 atoms, 75 k-points, 600-point k-mesh for the density of states): 94 s on 16 vCPUs (Intel Xeon).", "Together these used 92 vCPU-minutes."]}}